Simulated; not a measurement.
{"formula": "BaEu", "space_group": "P4/nmm", "property": "magnetic ground state among collinear orders", "method": {"name": "r²SCAN", "program": "dft", "known_error": "On compounds whose moments are Eu's in our tests, it told rightly whether a magnet has a net moment or is an antiferromagnet in 40 of 65, gave a net moment to 25 of the 51 antiferromagnets, and gave moments to all 6 that have no magnetic order. Its competing phases and elements may have used any of our builds. Put on one zero, their energies agreed within 0.13 meV per atom in nine of ten, but about one magnetic run in fifty ended in another state."}, "notes": ["The moments are spins alone, and a site's is that within a sphere whose radius is about 0.4 of its atom's shortest bond.", "r²SCAN puts Eu's filled 4f levels too high, which narrows the gap of a compound of divalent Eu or closes it, and its volume can be 5% too small.", "r²SCAN can choose the wrong magnetic order in a metal."], "caution": "Some of these results are doubtful; see the notes after them.", "structure": {"origin_choice": 2, "cell": {"a": 4.224, "c": 12.288}, "sites": [["Ba", "2c", 0.25, 0.25, 0.1479], ["Eu", "2c", 0.25, 0.25, 0.5929]], "relaxed_in": "r²SCAN", "starting_structure": "a calculated one from the Alexandria database"}, "values": {"magnetic_order": "antiferromagnetic", "kind_of_order_is_decided_in_this_method": true, "net_moment_μB_per_formula_unit": 0.0, "site_moments_μB": {"Eu": [7.37, -7.37]}, "list_of_orders": [{"order": "the ground state's order (spins opposed in none of the Eu–Eu pairs at 3.76 Å, none at 4.22 Å and all at 10.44 Å)", "energy_meV_per_magnetic_atom": -6.7}, {"order": "parallel spins", "energy_meV_per_magnetic_atom": 0}, {"order": "spins opposed in half of the Eu–Eu pairs at 3.76 Å, half at 4.22 Å and half at 10.44 Å", "energy_meV_per_magnetic_atom": 79}, {"order": "spins opposed in all of the Eu–Eu pairs at 3.76 Å, none at 4.22 Å and all at 10.44 Å", "energy_meV_per_magnetic_atom": 196}]}, "ground_state": {"method": "r²SCAN", "program": "dft", "energy_above_hull_meV_per_atom": 22}, "notes_on_the_results": {"notes": ["By their coarse meshes of k-points, the list's energies can be several meV off.", "The crystal's relaxation moved far from the starting structure.", "Spins are parallel out to 9.44 Å, and opposed in all of the Eu–Eu pairs at 10.44 Å and in none at 11.01 Å. The spins form (001) layers 2.3 to 10.0 Å apart, two up and two down.", "This is the lowest state found from 16 collinear starts. The list's distances and energies, per Eu, are from rougher runs with fewer k-points, on one structure close to the final one. With the two compared states relaxed and with the full k-points, this state lies 7.0 meV per Eu below parallel spins. The list leaves out further states, from +211 up."]}}